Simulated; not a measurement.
{"series": "Hf0.5Zr0.5O2 with 2 La on cation sites, 1 X on cation sites and 1 anion vacancy, in a cell of 32 formula units, stress-free", "what_changes": "the element X", "about": "These values are gathered from the members' own records, and the series may have further members that aren't given here. A pair of members is compared in the methods that have both. The methods disagree on it if two put it in opposite orders, each by more than any stated margin, and it's otherwise too close to tell if one is within that margin. Signs are counted likewise. A percentage is null where the mean size is within the margin. Agreement between methods doesn't show that they're right.", "quantities": [{"quantity": "the monoclinic (P2₁/c) phase's energy over the polar phase's, in meV per formula unit"}, {"quantity": "the tetragonal (P4₂/nmc) phase's energy over the polar phase's, in meV per formula unit"}, {"quantity": "the polar phase's gap, in eV", "methods_and_checks": ["DFT, from structures that the learned potential PET-MAD proposed. Each semilocal functional has its own relaxations, and any other method is a single point on those of r²SCAN+rVV10. The gap counts a defect's level. The nearest checks against measurements follow. The HSE06 gap, against a film of Hf0.5Zr0.5O2: 6% too high on 1 value (mark 10%). This met our marks."], "agreement": {"margin": 0.03, "all methods": {"on_each_pair's_order": {"agree": 6, "disagree": 0}}, "r²SCAN against r²SCAN+rVV10": {"on_each_pair's_order": {"agree": 6, "disagree": 0}, "mean_difference": 0.0025, "mean_absolute_difference_as_percent_of_the_mean_size": 0.7}, "PBEsol against r²SCAN+rVV10": {"on_each_pair's_order": {"agree": 6, "disagree": 0}, "mean_difference": -0.432, "mean_absolute_difference_as_percent_of_the_mean_size": 12.5}, "LDA against r²SCAN+rVV10": {"on_each_pair's_order": {"agree": 6, "disagree": 0}, "mean_difference": -0.415, "mean_absolute_difference_as_percent_of_the_mean_size": 12.0}, "HSE06 against r²SCAN+rVV10": {"on_each_pair's_order": {"agree": 6, "disagree": 0}, "mean_difference": 1.29, "mean_absolute_difference_as_percent_of_the_mean_size": 37.3}}}, {"quantity": "the barrier to uniform reversal by the tetragonal structure, in meV per formula unit"}, {"quantity": "the barrier to uniform reversal across the cation planes, in meV per formula unit"}, {"quantity": "the barrier on the lowest free path found, in meV per formula unit"}, {"quantity": "the polarisation that reverses by the tetragonal structure, in μC/cm²", "methods_and_checks": ["DFT, from structures that the learned potential PET-MAD proposed. Each semilocal functional has its own relaxations, and any other method is a single point on those of r²SCAN+rVV10. The nearest checks against measurements follow, for r²SCAN+rVV10. The polarisation by the tetragonal route, against spontaneous ones inferred from Y-doped HfO2 films: 12% off on 3 values (mark 20%). This met our marks. That polarisation, against √3 times the remanent one of (111) HfO2 films with Ce, Y or Zr: 2.1 times as large on 5 values (mark 20%); the changes are 46% off; 2 of 2 go the right way. This missed our marks. A remanent value counts only the part of a film that is polar and switches."], "agreement": {"margin": 0.3, "all methods": {"on_each_pair's_order": {"agree": 5, "disagree": 0, "too_close_to_tell": 1}}, "r²SCAN against r²SCAN+rVV10": {"on_each_pair's_order": {"agree": 5, "disagree": 0, "too_close_to_tell": 1}, "mean_difference": -1.7, "mean_absolute_difference_as_percent_of_the_mean_size": 3.7}, "PBEsol against r²SCAN+rVV10": {"on_each_pair's_order": {"agree": 5, "disagree": 0, "too_close_to_tell": 1}, "mean_difference": 0.55, "mean_absolute_difference_as_percent_of_the_mean_size": 1.2}, "LDA against r²SCAN+rVV10": {"on_each_pair's_order": {"agree": 5, "disagree": 0, "too_close_to_tell": 1}, "mean_difference": 2.22, "mean_absolute_difference_as_percent_of_the_mean_size": 4.8}}}, {"quantity": "the polarisation that reverses across the cation planes, in μC/cm²", "methods_and_checks": ["DFT, from structures that the learned potential PET-MAD proposed. Each semilocal functional has its own relaxations, and any other method is a single point on those of r²SCAN+rVV10. The nearest checks against measurements follow, for r²SCAN+rVV10. The polarisation by the tetragonal route, against spontaneous ones inferred from Y-doped HfO2 films: 12% off on 3 values (mark 20%). This met our marks. That polarisation, against √3 times the remanent one of (111) HfO2 films with Ce, Y or Zr: 2.1 times as large on 5 values (mark 20%); the changes are 46% off; 2 of 2 go the right way. This missed our marks. A remanent value counts only the part of a film that is polar and switches."], "agreement": {"margin": 0.3, "all methods": {"on_each_pair's_order": {"agree": 5, "disagree": 0, "too_close_to_tell": 1}}, "r²SCAN against r²SCAN+rVV10": {"on_each_pair's_order": {"agree": 6, "disagree": 0}, "mean_difference": 1.32, "mean_absolute_difference_as_percent_of_the_mean_size": 1.9}, "PBEsol against r²SCAN+rVV10": {"on_each_pair's_order": {"agree": 6, "disagree": 0}, "mean_difference": 0.3, "mean_absolute_difference_as_percent_of_the_mean_size": 0.6}, "LDA against r²SCAN+rVV10": {"on_each_pair's_order": {"agree": 5, "disagree": 0, "too_close_to_tell": 1}, "mean_difference": 0.775, "mean_absolute_difference_as_percent_of_the_mean_size": 1.2}}}]}